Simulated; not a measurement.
{"formula": "Mo3Se2S2", "space_group": "P1", "property": "magnetic ground state among collinear orders", "method": {"name": "r²SCAN", "program": "dft", "known_error": "On metals with no moment on V to Ni or in an f shell in our tests, it told rightly whether a magnet has a net moment or is an antiferromagnet in 4 of 7, gave moments to 7 of 18 that have no magnetic order, and made weak magnets' moments several times too large. Its competing phases and elements may have used any of our builds. Put on one zero, their energies agreed within 0.13 meV per atom in nine of ten, but about one magnetic run in fifty ended in another state."}, "notes": ["The moments are spins alone, and a site's is that within a sphere whose radius is about 0.4 of its atom's shortest bond.", "A label such as Mo1 counts that element's sites, in the structure's order."], "caution": "Some of these results are doubtful; see the notes after them.", "values": {"magnetic_order": "antiferromagnetic", "kind_of_order_is_decided_in_this_method": false, "net_moment_μB_per_formula_unit": 0.0, "site_moments_μB": {"Mo1": [0.09, -0.09], "Mo2": [0.27, -0.27], "Mo4": [0.05, -0.05], "Mo5": [0.29, -0.29], "Mo6": [0.04, -0.04]}, "list_of_orders": [{"order": "the ground state's order (spins opposed in all of the Mo2–Mo5 pairs at 3.16 Å, none at 5.77 Å, all of the Mo2–Mo2 pairs at 6.60 Å and none at 6.63 Å)", "energy_meV_per_magnetic_atom": -1.1}, {"order": "spins opposed in all of the Mo2–Mo5 pairs at 3.16 Å, all at 5.77 Å, all of the Mo2–Mo2 pairs at 6.60 Å and none at 6.63 Å", "energy_meV_per_magnetic_atom": -0.7}, {"order": "parallel spins", "energy_meV_per_magnetic_atom": 0}]}, "structure": {"cell": {"a": 6.551, "b": 6.592, "c": 6.627, "alpha": 92.48, "beta": 92.67, "gamma": 92.75}, "sites": [["Mo", "1a", 0, 0, 0], ["Mo", "1a", 0.0531, 0.3858, 0.22], ["Mo", "1a", 0.2285, 0.0477, 0.3633], ["Mo", "1a", 0.6906, 0.1379, 0.182], ["Mo", "1a", 0.8511, 0.799, 0.3268], ["Mo", "1a", 0.9108, 0.1813, 0.5492], ["Se", "1a", 0.0739, 0.8444, 0.6502], ["Se", "1a", 0.2532, 0.3904, 0.5561], ["Se", "1a", 0.3339, 0.2194, 0.0289], ["Se", "1a", 0.6584, 0.7916, 0.9874], ["S", "1a", 0.1705, 0.7325, 0.1691], ["S", "1a", 0.5872, 0.9786, 0.4942], ["S", "1a", 0.7381, 0.4509, 0.3836], ["S", "1a", 0.8532, 0.3167, 0.9019]], "relaxed_in": "r²SCAN", "starting_structure": "a calculated one from the Alexandria database"}, "ground_state": {"method": "r²SCAN", "program": "dft", "energy_above_hull_meV_per_atom": 41}, "notes_on_the_results": {"notes": ["By their coarse meshes of k-points, the list's energies can be several meV off.", "The magnetic order is undecided, since the lowest states are too close to rank with confidence. One of them has a net moment of 0.6 μB per formula unit, and the values are for another. Spins are opposed in all of the Mo2–Mo5 pairs at 3.15 Å and in none at 4.13 Å. The spins form alternating (−1 1 2) layers, 2.7 Å apart. DFT often gives a metal weak moments that the real one lacks, so this one's may not be real.", "This is the lowest state found from 17 collinear starts. The list's distances and energies, per magnetic atom, are from rougher runs with fewer k-points, on the structure relaxed from parallel spins. With the two compared states relaxed and with the full k-points, this state lies 0.8 meV per magnetic atom below parallel spins. The list leaves out further states, from +0.7 up. The atoms that count as magnetic here are 1/3 of the Mo."]}}